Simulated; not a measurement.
{"film": "amorphous In–Ga–Zn oxide (In:Ga:Zn = 5:1:3)", "defect": "an oxygen vacancy", "method": "Plane-wave PAW DFT in VASP 6.6.1, with the potentials In_d, Ga_d_GW, Zn, O and H, at 450 eV, in a periodic amorphous cell of about 72 metal atoms, made self-consistent at the one k-point (¼, ¼, ¼). Each run begins with a rough one in PBEsol, which in a charged cell gives a BRMIX warning, as it starts from neutral atoms. Every run is a single point at a structure that r²SCAN relaxed in our DFT code, in a cell that a learned potential had quenched. A defect's structure is a minimum from a search about one site. It needn't be the lowest there, nor its charge the stable one. The cell has one defect for about 100 O, and a uniform background cancels any charge. Its O are matched to the perfect film's by the least movement, which also names any vacant site, and a distance from the defect is from the nearest of that site and its H. r²SCAN and LAK are meta-GGAs, and HSE06 is a screened hybrid. A hyperfine coupling, as ESR or ENDOR sees it, is between the cell's one unpaired electron and a nucleus, with the atoms at rest, scalar relativity and no spin–orbit coupling. It has an isotropic (Fermi contact) part and a dipolar one, and its principal values include both. The core's polarisation is included for O, and left out for the metals. The nuclear g-factors are 5.586 for ¹H, −0.758 for ¹⁷O, 1.231 for ¹¹⁵In, 1.344 for ⁶⁹Ga and 0.350 for ⁶⁷Zn, from PySCF's table. An atom's spin is that within its own sphere, so the atoms' spins add up to less than one, and H's small sphere holds only about 37% of a neutral H atom's. The spread is the share of the atoms over which the spin lies, by the participation ratio of their spins' sizes. The pattern's standard deviation is that in field of all the ESR lines together, resolved splittings included, from the couplings of all the cell's In, Ga and H, taken as those isotopes, over all directions, at a g of 2 and in a much greater field. It isn't one line's width, and where one nucleus gives most of it, ESR may see separate lines. In, Ga and Zn count as bonded to O within 2.65, 2.35 and 2.5 Å, and to H within 2.45, 2.2 and 2.25, and H to O within 1.3.", "film's_making": "The film is modelled by 6 cubic, periodic and stoichiometric cells of 168 atoms, with no surface and no hydrogen of their own. A learned potential cooled each from a melt, at 10 K/ps from 1,900 to 700 K, at no pressure. 2 more of this film's cells were dropped for beginning to crystallise. r²SCAN relaxed the cells to zero pressure, though a cube keeps a shear stress of about 1 GPa, and aged them: it put a vacancy (neutral, and +2) or a proton at each O, or a hydride beside each metal atom, relaxed, undid that and relaxed again, and kept any form that was over 0.04 eV lower with no O–O or metal–metal bond. A wider search can still find lower ones. A sputtered or ALD film isn't made so, and its structure may differ.", "known_errors": "Such a form is almost never the stable one, and many sites have none. Of about 2,100, 99% lay over the mean of the two neighbouring charges in HSE06, and a neutral H atom by 1.7 to 3.2 eV. In eight small radicals in r²SCAN, each element's largest principal values were on average within 3% of those of PySCF with all electrons. In another, whose spin lies in a p orbital of O, r²SCAN's isotropic part there was 50% too large, and HSE06's 4%. At a Zn with spin in its d shell, the core's term that is left out can exceed the isotropic coupling. In six defects' cells in r²SCAN, four k-points moved the largest isotropic coupling by at most 3%, though in three the gap closed, so a larger cell, which wasn't tried, might not hold the electron so. LAK's and HSE06's values are at r²SCAN's structure, and would differ at their own. No second code has repeated a film.", "lab_check": "Against the largest principal values at ten nuclei, of interstitial Zn in ZnSe, H in CaF₂, muonium in MgO and the radicals ZnH, GaO and InO, HSE06's median miss was 5%, with eight within 30%, which passes our bars of 15% and three quarters. r²SCAN's was 5%, and LAK's 6%. But the only Ga and In among them, in GaO and InO, were 46 and 68% too small in HSE06, 30 and 44% in r²SCAN, and 10 and 12% in LAK. We found no measured coupling of a vacancy, or in a film.", "series": "Hyperfine couplings: oxygen vacancies in amorphous In–Ga–Zn oxide (In:Ga:Zn = 5:1:3)", "cell": {"name": "cell 2, site 135", "atoms_with_no_defect": "In40 Ga8 Zn24 O96", "side_Å": 12.97, "film's_density_g/cm³": 6.31}, "charge": "+1", "metals_about_the_vacant_site_in_the_perfect_film": "In4", "atoms_within_4_Å_of_the_defect_or_described_below,_by_their_numbers_in_this_cell,_xyz_in_Å": "the vacant site: 0.00 0.00 0.00; In 31: -0.29 -0.74 -1.76; O 126: 1.47 0.45 -1.29; In 15: -0.49 2.03 0.36; In 1: -1.19 -0.89 1.52; In 27: 2.28 0.46 0.78; O 135: -0.20 -2.43 0.38; O 79: 0.80 -0.29 2.47; O 134: -1.34 1.21 2.10; O 156: 1.38 2.31 1.26; Zn 68: 0.71 1.99 -2.46; O 123: -2.14 -1.67 -1.79; O 86: -2.17 2.33 -0.85; O 112: -0.68 0.75 -3.16; Zn 66: 1.65 -2.84 -0.81; O 75: 0.60 -2.50 -2.40; O 111: 0.39 3.36 -1.07; O 82: -3.45 -1.24 0.86; O 161: 3.19 -1.79 -1.07; O 107: 3.28 -1.15 1.70; Zn 50: -0.09 0.96 3.79; In 32: 3.12 -0.45 -2.68", "about_this_form": ["This form is a minimum in r²SCAN, but not in HSE06. Relaxing it in HSE06 in our DFT code led to another structure, with a move of 1.8 Å and a formation energy about 1.4 eV lower, whose highest electron lies in the conduction band. All values here, HSE06's included, are at r²SCAN's structure.", "In r²SCAN this form's highest filled level lies over the conduction edge or within 0.6 eV of it, so in a larger cell the band may take its electrons."], "electrons": "one more than O²⁻, OH⁻, H⁻ and H₂ need", "spin's_spread": {"r²SCAN": 0.121, "LAK": 0.104, "HSE06": 0.097}, "atom_with_the_most_spin_in_its_sphere": {"r²SCAN": "In 31", "LAK": "O 126", "HSE06": "In 31"}, "nuclei,_which_are_any_H_and_the_atoms_with_the_most_spin_or_contact_density": [{"nucleus": "¹¹⁵In of atom 31", "neighbours": "O at 2.07, 2.07, 2.09 and 2.17 Å; nearest metal Zn at 3.00 Å", "from_the_defect_Å": 1.93, "in_the_perfect_film": "O at 2.07, 2.07, 2.11, 2.13 and 2.31 Å; nearest metal Zn at 3.00 Å", "moved_from_there_Å": 0.27, "spin_in_s,_p_and_d": {"r²SCAN": "0.026 0.023 0.008", "LAK": "0.026 0.027 0.008", "HSE06": "0.031 0.025 0.008"}, "isotropic_coupling_MHz": {"r²SCAN": 796, "LAK": 755, "HSE06": 863}, "principal_values_MHz": {"r²SCAN": [766, 768, 855], "LAK": [719, 722, 823], "HSE06": [829, 830, 929]}}, {"nucleus": "¹⁷O of atom 126", "neighbours_(and_how_many_O_each_metal_has)": "Zn at 2.08 Å (4 O), In at 2.17 Å (4 O), In at 2.22 Å (5 O), In at 2.35 Å (5 O)", "from_the_defect_Å": 2.0, "in_the_perfect_film": "Zn at 1.95 Å (4 O), In at 2.08 Å (5 O), In at 2.20 Å (6 O), In at 2.31 Å (5 O)", "moved_from_there_Å": 0.61, "spin_in_s,_p_and_d": {"r²SCAN": "0.008 0.049 0.000", "LAK": "0.008 0.055 0.000", "HSE06": "0.010 0.050 0.000"}, "isotropic_coupling_MHz": {"r²SCAN": -75, "LAK": -78, "HSE06": -84}, "principal_values_MHz": {"r²SCAN": [-66, -66, -95], "LAK": [-68, -68, -98], "HSE06": [-73, -74, -106]}}, {"nucleus": "¹¹⁵In of atom 1", "neighbours": "O at 2.05, 2.16, 2.18, 2.29 and 2.38 Å; nearest metal Zn at 3.13 Å", "from_the_defect_Å": 2.13, "in_the_perfect_film": "O at 2.05, 2.11, 2.12, 2.17 and 2.29 Å; nearest metal Zn at 3.11 Å", "moved_from_there_Å": 0.32, "spin_in_s,_p_and_d": {"r²SCAN": "0.031 0.018 0.006", "LAK": "0.032 0.020 0.006", "HSE06": "0.036 0.019 0.006"}, "isotropic_coupling_MHz": {"r²SCAN": 941, "LAK": 881, "HSE06": 1007}, "principal_values_MHz": {"r²SCAN": [916, 917, 989], "LAK": [851, 854, 939], "HSE06": [979, 981, 1061]}}, {"nucleus": "¹⁷O of atom 134", "neighbours_(and_how_many_O_each_metal_has)": "In at 2.10 Å (4 O), In at 2.10 Å (5 O), Zn at 2.12 Å (4 O), In at 2.18 Å (5 O)", "from_the_defect_Å": 2.77, "in_the_perfect_film": "In at 2.07 Å (5 O), In at 2.10 Å (5 O), Zn at 2.13 Å (4 O), In at 2.29 Å (5 O)", "moved_from_there_Å": 0.11, "spin_in_s,_p_and_d": {"r²SCAN": "0.007 0.046 0.000", "LAK": "0.007 0.051 0.000", "HSE06": "0.008 0.047 0.000"}, "isotropic_coupling_MHz": {"r²SCAN": -62.1, "LAK": -63.8, "HSE06": -68.6}, "principal_values_MHz": {"r²SCAN": [-52.6, -53.2, -80.7], "LAK": [-54.4, -54.5, -82.6], "HSE06": [-58.1, -59.0, -88.8]}}, {"nucleus": "¹¹⁵In of atom 15", "neighbours": "O at 2.09, 2.09, 2.10 and 2.14 Å; nearest metal In at 3.01 Å", "from_the_defect_Å": 2.12, "in_the_perfect_film": "O at 2.10, 2.11, 2.12, 2.12 and 2.17 Å; nearest metal In at 3.03 Å", "moved_from_there_Å": 0.07, "spin_in_s,_p_and_d": {"r²SCAN": "0.019 0.022 0.010", "LAK": "0.017 0.026 0.010", "HSE06": "0.024 0.025 0.010"}, "isotropic_coupling_MHz": {"r²SCAN": 572, "LAK": 517, "HSE06": 645}, "principal_values_MHz": {"r²SCAN": [540, 542, 634], "LAK": [479, 481, 590], "HSE06": [608, 609, 716]}}, {"nucleus": "¹¹⁵In of atom 32", "neighbours": "O at 2.07, 2.09, 2.12, 2.17 and 2.35 Å; nearest metal Zn at 2.95 Å", "from_the_defect_Å": 4.14, "in_the_perfect_film": "O at 2.07, 2.08, 2.11, 2.11 and 2.23 Å; nearest metal Zn at 2.95 Å", "moved_from_there_Å": 0.26, "spin_in_s,_p_and_d": {"r²SCAN": "0.003 0.002 0.001", "LAK": "0.003 0.002 0.001", "HSE06": "0.003 0.002 0.001"}, "isotropic_coupling_MHz": {"r²SCAN": 106, "LAK": 83, "HSE06": 92}, "principal_values_MHz": {"r²SCAN": [104, 104, 112], "LAK": [80, 80, 88], "HSE06": [89, 89, 98]}}], "ESR_pattern's_standard_deviation_mT": {"whole": {"r²SCAN": 141.8, "LAK": 131.8, "HSE06": 153.0}, "without_the_nucleus_that_adds_most": {"r²SCAN": 103.8, "LAK": 95.8, "HSE06": 112.7}}, "run_times": ["r²SCAN single point with spin, and hyperfine couplings, in VASP (167 atoms): 1,406 s on 16 vCPUs (AMD EPYC).", "LAK single point with spin, and hyperfine couplings, in VASP (167 atoms): 2,207 s on 16 vCPUs (Intel Xeon).", "HSE06 single point with spin, and hyperfine couplings, in VASP (167 atoms): 3,581 s on 32 vCPUs (AMD EPYC)."]}